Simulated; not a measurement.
{"formula": "Ba3Rh3In2", "space_group": "Pnma", "property": "electric field gradients and quadrupole couplings", "method": {"name": "r²SCAN", "program": "dft", "known_error": "In our tests on 74 crystals, 83 quadrupole couplings of various elements lay typically 10% from the measured ones, and within 25% four times in five, though small ones can be far off."}, "notes": ["The gradients are for atoms at rest. Vzz is the tensor's principal value of largest size. A coupling is the size of eQVzz/h, for the isotope's tabulated quadrupole moment Q (Stone, IAEA, INDC(NDS)-0833, 2021). A site's number counts its element's sites in the structure's order.", "Spin–orbit coupling is left out, which can move the gradients at and beside In. In our tests it moved some heavy elements' by next to nothing, and Bi's in Bi₂Se₃ by over half."], "caution": "Some of these results are doubtful; see the notes after them.", "values": {"sites": {"Ba1": {"Vzz_1e21_V_per_m2": 8.34, "asymmetry": 0.14, "isotope": "137Ba", "quadrupole_coupling_size_MHz": 47.6, "highest_NQR_line_MHz": 23.9}, "Ba2": {"Vzz_1e21_V_per_m2": 7.66, "asymmetry": 0.68, "isotope": "137Ba", "quadrupole_coupling_size_MHz": 43.7, "highest_NQR_line_MHz": 23.5}, "Rh1": {"Vzz_1e21_V_per_m2": -4.71, "asymmetry": 0.71}, "Rh2": {"Vzz_1e21_V_per_m2": 7.52, "asymmetry": 0.92}, "In": {"Vzz_1e21_V_per_m2": -12.1, "asymmetry": 0.91, "Vzz_axis": "at 33° to its shortest bond (to Rh)", "isotope": "115In", "quadrupole_coupling_size_MHz": 226, "highest_NQR_line_MHz": 34.9}}}, "structure": {"cell": {"a": 8.742, "b": 15.264, "c": 6.879}, "sites": [["Ba", "4c", 0.0967, 0.25, 0.1142], ["Ba", "8d", 0.0437, 0.6101, 0.3473], ["Rh", "4c", 0.2567, 0.25, 0.5334], ["Rh", "8d", 0.1063, 0.0484, 0.0957], ["In", "8d", 0.1938, 0.5864, 0.8695]], "relaxed_in": "r²SCAN", "starting_structure": "a calculated one from the Alexandria database"}, "ground_state": {"method": "r²SCAN", "program": "dft", "energy_above_hull_meV_per_atom": 28, "magnetic_order": "none"}, "notes_on_the_results": {"notes": ["By Löwdin's projections, In's p orbital along the axis of Vzz holds 0.71 electrons, and the two across it 0.63 each on average. These counts move charge from anions to cations, so they compare only between sites with like neighbours, and to about 0.03 electron. In our tests an imbalance of under 0.2 electron followed the gradient poorly.", "At Ba1, Ba2, Rh1 and Rh2, a coarser mesh of k-points may change the gradient by up to a quarter, or by 0.04 × 10²¹ V/m² where it is small.", "Where the asymmetry is near 1, Vzz's sign and axis say little."]}, "run_times": {"this_property": ["r²SCAN single point with electric field gradients, 2 runs (32 atoms): 35 s (60 k-points) and 57 s (120 k-points) on 16 vCPUs (Intel Xeon).", "r²SCAN single point (32 atoms, 108 k-points): 83 s on 16 vCPUs (Intel Xeon).", "Together these used 47 vCPU-minutes."]}}